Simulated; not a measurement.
{"defect": "a dangling bond on O, backed by three Hf", "passivant": "F in place of the O", "place": "1.5 Å into the amorphous HfO₂ from interface 2, monolayer WS₂ over amorphous HfO₂", "stack": "amorphous HfO₂ on monolayer WS₂", "series": ["one dangling bond's passivants (at H196, a dangling bond on O, backed by three Hf) in a stack of amorphous HfO₂ on monolayer WS₂, by the passivant", "F in place of the O on the dangling bonds in a stack of amorphous HfO₂ on monolayer WS₂", "F in place of the X (X is the site's own atom), at the dangling bond that H196 leaves in a stack of amorphous HfO₂ on monolayer MoS₂, and in stacks of the same bonding, by the sheet's metal"], "model": "The clean cell has 198 atoms and is 12.7 × 11.0 Å in the plane. It repeats 6 Å of monolayer WS₂ and 13 Å of amorphous HfO₂, with no vacuum. The periodic stack alternates unstrained monolayer WS₂ with amorphous HfO₂, whose outermost O atoms are 11 Å apart, across van der Waals gaps. One S atom has a weak bond of 2.9 Å to an exposed Hf. The oxide's faces have 2.9 hydroxyl groups per nm². The oxide was melted and quenched alone, between flat walls, on the learned potential NEP89, and then annealed on the learned potential PET-MAD, while a restraint kept the film from polarising along the normal. This one was chosen from 8 that r²SCAN+rVV10 relaxed, by their energies, gaps, built-in fields and odd coordinations. It was made with Mo, of which W then replaced all. r²SCAN+rVV10 aged it by keeping whichever of 294 local disturbances lowered it without ordering the glass further, and relaxed its atoms and its period. It is one model of many possible local structures.", "method": "Plane-wave PAW DFT in our DFT code, with waves that fade out about a cutoff of 510 eV and end at 561, the one k-point (¼, ¼, ¼) and 0.01 eV of Gaussian smearing. The meta-GGA r²SCAN and the screened hybrid HSE06 each relaxed all the atoms, at a fixed lattice. In this stack r²SCAN has rVV10 and HSE06 has D3(BJ), and the others have no dispersion. In the model that corrects for periodic images, the sheet has its bulk crystal's permittivities over one layer's spacing, and a further 0.6 Å of vacuum, with smoothed edges, parts it from the insulator on each side. That width was fitted to the far atoms' potentials in 58 charged states of such stacks with glasses, and in five with h-BN. The learned potential PET-MAD, which knows no charge, relaxed 10 starts of the bare defect and 12 with the passivant, and proposed their forms. Rough neutral single points, and then the relaxed states' orbitals, suggested which charges could be stable with the Fermi level between about -1.3 and 3.7 eV on HSE06's scale below. No charge past ±4 was tried, nor past ±2 in a cell that differs from the clean one only by an O atom or an added H. r²SCAN relaxed the likeliest forms, and any that were built by rule, with the charge +1, 0 or −1 when bare and 0 with the passivant. HSE06 relaxed the lowest of them, and further starts. Each charge's lowest state was then solved again with a free spin and a search for lower electronic states. A charge counts only if it stays at the defect, and its periodic images are removed by this study's own solution of Komsa and Pasquarello's model for layered dielectrics. The single points are only of the charges that HSE06 holds. So small a cell can't show a shallow level. A layer's band edges are calculated apart, in the same functional on a k-mesh, and lined up by the potential at its inner atoms. They are the bulk material's, and lack a thin layer's confinement, though a monolayer's are those of the lone sheet. A crystal's have r²SCAN's shift from spin–orbit coupling, which nothing else has, and a glass's lie in the tails of its bands. No energy has vibrations or temperature.", "known_errors": "Against 10 measured activation energies of H₂'s reaction with dangling bonds and of the H's loss, with zero-point terms, HSE06 was 0.35 eV off on average (16% of their size). That missed our marks, but beat predicting no change between like cases. The others' mean misses were: HISS 0.36 eV (17%), r²SCAN 0.39 eV (18%). At the Si and Ge of a channel, its barriers counted from H₂ in the gas were on average 0.33 eV too low (21%), and its energies to free an H atom 0.48 eV too high (18%). Some of the measured barriers count from H₂ dissolved in the oxide, which could move that first error by 0.1 eV (6%) either way. Those are all in Si, SiGe, SiC or SiO₂, and no other material's, passivant's or step's energy was checked. r²SCAN's anharmonic X–H stretches were on average 2.6% from 12 measured ones, some of them on free surfaces. That failed our check, as it did no better between like cases than predicting no change. Against 10 measured levels of dangling bonds at Si and SiC under SiO₂, HSE06 was 0.58 eV off on average (28% of the gap). That failed our check, as it did no better between like cases than predicting no change. On Si its +1/0 levels were on average 0.31 eV too low (28%), and its 0/−1 levels 0.13 eV too high (12%). On SiC those of a C adatom over a second-layer C, which may not be the measured centre, were 2.01 eV too high (62%). Against 46 measured levels of main-group defects in bulk crystals, placed in the middle of such stacks' channels, HSE06 gave a value for 43, and was 0.13 eV off on average (7% of the gap). That missed our marks, but beat predicting no change between like cases. Against 24 measured levels of transition metals placed likewise, HSE06 was 0.18 eV off on average (13% of the gap). That passed our check. Against 9 measured levels in insulators, which are less surely assigned, HSE06 gave a value for 7, and was 0.54 eV off on average (8% of the insulator's calculated gap), mostly too low. That missed our marks, but beat predicting no change between like cases. Against 36 measured valence offsets at insulators, HSE06 was 0.73 eV off on average (36% of their size), mostly too low. That missed our marks, but beat predicting no change between like cases. HSE06's isotropic hyperfine couplings were a median of 22% from 9 measured ones. That missed our marks, but beat predicting no change between like cases. A 4×4 k-mesh moved r²SCAN's formation energies of seven defects by up to 0.03 eV (about 1%) in a stack on Si that is 12 Å wide, and a Si vacancy's by 0.18 eV (about 5%) in one of 11 Å. The search for forms had one round unless the method says two, and it can miss a lower one, above all in a glass. After one round, a harder search put some charge over 0.1 eV lower in r²SCAN in 18 of 70 random defects, by 0.55 eV on average (19% of those formation energies) and up to 1.3. After two, a third round did so in 8 of 50 others, by 0.47 eV on average (23% of those formation energies) and up to 1.0. A state with fewer than two unpaired electrons had our DFT code's light search for lower electronic states, and its standard one lowered none of 180 such states. In 139 defects, VASP's r²SCAN levels on the same structures differed by 0.02 eV on average (0.8% of the first layer's HSE06 gap). In 73 cases drawn at random, a wider search from another seed found a passivated form over 0.1 eV lower in r²SCAN for 21, by up to 3.44 eV (74% of its binding energy). In 69 cases, VASP's r²SCAN binding energy on the same structures differed by 0.03 eV on average (0.5%).", "notes": ["Where a charge has rebonded, that goes into its binding and reaction energies too.", "Bare: In HSE06's charge +1 every held start rebonded, so that the defect left the site at which it was made, or spread into the glass. A level to a charge that stayed includes that rearrangement, which needn't be undone when the carrier returns.", "Bare: The defect may have further levels in its own layer's wider gap, since a charge whose orbital lies in the bands of monolayer WS₂ can't be kept on it here.", "Bare: At a level outside the gap of monolayer WS₂, one of the two charges would in time give its carrier to those bands. It stays at the defect here, since this thin cell's gap is wider or its own atoms hold it.", "With the passivant: No other charge was run, as no form had an orbital at the defect that could take one in that range. This cell can't show a shallow level.", "With the passivant: The defect may have further levels in its own layer's wider gap, since a charge whose orbital lies in the bands of monolayer WS₂ can't be kept on it here."], "conventions": "Edges, levels and orbitals count from each functional's own valence edge of monolayer WS₂, where that layer comes nearest to the bare defect. A built-in field makes that edge vary with depth, which moves any energy that changes the charge. A binding energy is what it takes to remove the passivant, and a reaction energy is negative where passivation gives energy off. An energy at an edge or at mid-gap has the Fermi level there in monolayer WS₂, and each defect in its lowest held charge. Atoms keep their numbers in the clean stack, added ones follow those, and z runs across the layers. Each near atom is at its periodic image nearest the defect, so a bond may cross the cell's edge. An IAO charge is an atom's charge in our DFT code's intrinsic atomic orbitals.", "band_edges_eV": {"HSE06": {"monolayer WS₂": {"valence": 0.0, "conduction": 2.07}, "amorphous HfO₂": {"valence": -1.34, "conduction": 4.22}}, "HISS": {"monolayer WS₂": {"valence": 0.0, "conduction": 2.15}, "amorphous HfO₂": {"valence": -1.78, "conduction": 4.58}}, "TASK": {"monolayer WS₂": {"valence": 0.0, "conduction": 1.78}, "amorphous HfO₂": {"valence": -0.77, "conduction": 4.55}}, "r²SCAN": {"monolayer WS₂": {"valence": 0.0, "conduction": 1.71}, "amorphous HfO₂": {"valence": -0.86, "conduction": 3.56}}}, "reaction_energy_at_mid-gap_eV": {"exchanging atoms with F₂ molecules and O₂ molecules": {"HSE06": -2.49, "HISS": -2.71, "r²SCAN": -2.34}}, "effect on the gap of monolayer WS₂": {"bare, it has a deep level in the gap, with a charge that has rebonded; with the passivant, it is neutral across the gap": ["HSE06", "HISS"], "bare, it has the charge −1 across the gap, as a fixed charge or an ionised acceptor; with the passivant, it is neutral across the gap": ["r²SCAN"]}, "lowest_held_charges_as_the_Fermi_level_rises_through_that_gap": {"bare": {"HSE06": ["+1", "−1"], "HISS": ["+1", "−1"], "TASK": ["−1"], "r²SCAN": ["−1"]}, "passivated": {"HSE06": ["0"], "HISS": ["0"], "r²SCAN": ["0"]}}, "charge_transition_levels_eV": {"bare": {"+1/0, which are never the lowest together in HSE06": {"HSE06": 0.37, "HISS": 0.45, "TASK": -0.01, "r²SCAN": -0.14}, "+1/−1": {"HSE06": 0.15, "HISS": 0.2, "TASK": -0.12, "r²SCAN": -0.2}, "0/−1, which are never the lowest together in HSE06": {"HSE06": -0.07, "HISS": -0.05, "TASK": -0.22, "r²SCAN": -0.26}}, "passivated": "No deep level was found."}, "agreement_of_the_functionals": {"all_give_the_reaction_with_the_elements_one_sign": true, "all_give_one_effect_on_the_gap": false}, "bare_at_mid-gap_in_HSE06": [{"charge": "−1", "net_spin_moment_mu_B": 0, "atoms": [{"atom": "O189", "bonds_angstrom": {"Hf81": 2.069, "Hf82": 2.149, "Hf49": 2.234}, "bond_angles_degrees": [90.0, 100.3, 106.0], "iao_charge": -0.82, "iao_charge_in_the_clean_stack": -0.79}], "largest_move_of_a_host_atom_angstrom": {"within 5 Å": 0.24, "beyond": 0.12}, "included_correction_for_periodic_images_eV": 0.05}], "passivated_in_HSE06": [{"charge": "0", "net_spin_moment_mu_B": 0, "atoms": [{"atom": "F199", "bonds_angstrom": {"Hf81": 2.11, "Hf82": 2.219}, "bond_angles_degrees": [89.6], "iao_charge": -0.52}], "new_bonds_angstrom": {"Hf81–F199": 2.11, "Hf82–F199": 2.22}, "largest_move_of_a_host_atom_angstrom": {"within 5 Å": 0.18, "beyond": 0.06}, "included_correction_for_periodic_images_eV": -0.01, "near_atoms_angstrom": {"F199": [0.0, 0.0, 0.0], "Hf81": [0.93, -1.38, -1.3], "Hf82": [1.0, 1.66, -1.07], "O136": [2.42, -0.04, -0.54], "O131": [-1.2, 1.9, -1.16], "O142": [0.71, 0.2, -2.54], "O96": [-1.44, -1.49, -1.9], "O97": [-0.11, -2.87, -0.25], "S47": [-0.13, 1.17, 2.67], "Hf49": [-2.3, 0.42, -1.93], "S44": [1.46, -1.61, 2.66], "S37": [-1.72, -1.6, 2.66], "H198": [0.28, -3.64, 0.17], "O125": [0.45, 3.75, -0.26], "O109": [-3.69, 0.94, -0.34], "H195": [-3.46, -1.64, 0.61], "O147": [2.7, -2.01, -1.98]}}], "run_times": ["r²SCAN relaxation in our DFT code, 6 runs (197 to 198 atoms): 143 to 551 s each on 16 vCPUs (AMD EPYC, Intel Xeon).", "search of the defect's forms with the learned potential PET-MAD, 2 runs (197 atoms): 125 to 162 s each on 16 vCPUs (AMD EPYC, Intel Xeon).", "r²SCAN single point with a search for lower states in our DFT code, 4 runs (197 to 198 atoms): 217 to 768 s each on 16 vCPUs (AMD EPYC, Intel Xeon).", "r²SCAN rough single points on the proposed forms in our DFT code, 3 runs (197 atoms): 39 to 127 s each on 16 vCPUs (AMD EPYC, Intel Xeon).", "HSE06 relaxation in our DFT code (198 atoms): 1,190 s on 16 vCPUs (AMD EPYC).", "HSE06 single point with a search for lower states in our DFT code, 4 runs (197 to 198 atoms): 54 to 60 s each on one H200.", "HSE06 relaxation in our DFT code, 3 runs (197 atoms): 26 to 41 s each on one H200.", "HISS single point with a search for lower states in our DFT code, 3 runs (197 atoms): 73 to 91 s each on one H200.", "HISS single point with a search for lower states in our DFT code, 2 runs (197 to 198 atoms): 78 to 91 s each on one H100.", "TASK single point with a search for lower states in our DFT code, 4 runs (197 to 198 atoms): 274 to 904 s each on 16 vCPUs (AMD EPYC, Intel Xeon).", "r²SCAN relaxation in our DFT code, 3 runs (197 atoms): 18 to 19 s each on one H100.", "r²SCAN single point with a search for lower states in our DFT code (197 atoms): 17 s on one H100.", "HSE06 relaxation in our DFT code (197 atoms): 22 s on one H100.", "HSE06 single point with a search for lower states in our DFT code (197 atoms): 57 s on one H100."]}